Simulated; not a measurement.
{"material": "GaN with Sr on 4.17% of the cation sites and Ti on 4.17% of the cation sites, stress-free", "series": ["GaN with 2 X on cation sites and 2 Ti on cation sites, in a cell of 48 formula units, stress-free: the element X changes", "GaN with 2 Sr on cation sites and 2 X on cation sites, in a cell of 48 formula units, stress-free: the element X changes", "GaN with n Sr on cation sites and n Ti on cation sites, in a cell of 48 formula units, stress-free: the number n changes"], "method": "Plane-wave PAW DFT in our DFT code, with static nuclei, in a neutral periodic cell of 48 formula units, Ga44Sr2Ti2N48. Structures were searched with the learned potential PET-MAD, which also proposed the steps, and relaxed on r²SCAN+rVV10's forces at the k-point (¼, ¼, ¼). Values in r²SCAN, PBEsol and LDA are each relaxed again in that functional, on its own lattice, and HSE06's are single points on the r²SCAN+rVV10 structures. Energies, gaps and charges are taken on four k-points that include Γ, after a search for lower electronic states, which also tries spin in the main method, and in the others if the gap is narrow. A gap is between the last filled and the first empty level there, a defect's included. The smooth cutoff is centred at 570 eV, or 510 eV in HSE06. The cell's size and c/a are free, and it keeps its hexagonal or cubic shape. The cations are in one fixed quasi-random arrangement. Coordinations are Hoppe's effective ones, with their weighted bond lengths. The layered structure is the wurtzite's own cell, relaxed with each column's mean buckling held at zero, so it needn't be a minimum. Rock salt and zinc blende have a quasi-random arrangement of their own. Two cells' levels are lined up by the mean electrostatic potential at their N atoms. There is no vibrational, surface or interface energy.", "known_errors": ["The checks against measurements give mean differences, for r²SCAN+rVV10 unless another method is named. Our marks were set beforehand. A value's is in brackets, and changes between compositions or stresses have to be within 50% of their size, with 80% going the right way.", "The lattice constant a, against AlScN and GaScN films: 0.8% off on 13 values (mark 1%); the changes are 31% off; 9 of 9 go the right way. This met our marks.", "The ratio c/a, against AlScN, AlBN, GaScN and ZnMgO films: 0.9% off on 20 values (mark 1.5%); the changes are 33% off; 12 of 12 go the right way. This met our marks.", "The HSE06 gap, against AlScN, AlBN, AlYN and ZnMgO films: 12% off on 13 values (mark 10%); the changes are 39% off; 7 of 8 go the right way. This missed our marks.", "The dopant's share past which rock salt is lower than wurtzite, against where it first appears in films: 33% off on 4 values (mark 25%). This missed our marks. It's 49% against 35 to 40% in AlScN, 37% against 58% in ZnMgO, and 19% against 30% in AlCrN.", "Other dopants weren't checked, nor the effects of vacancies or strain.", "VASP's r²SCAN+rVV10 differs by 1% on 7 energies (of 339 meV per formula unit on average).", "In undoped crystals, on 33 energies (of 350 meV per formula unit on average), the differences from the RPA are 3% for r²SCAN+rVV10, 5% for r²SCAN, 9% for PBEsol, 6% for LDA and 4% for HSE06.", "A doped cell's stress-free phases are searched twice, the second time harder. So a lower form may remain.", "Another quasi-random arrangement of the dopants changed 36 energies between phases by 5% on average, and 27 meV per formula unit at most."], "energy_over_the_wurtzite_phase_meV_per_formula_unit": {"layered hexagonal (held flat)": {"r²SCAN+rVV10": 440.8, "r²SCAN": 447.3, "PBEsol": 415.1, "LDA": 430.1, "HSE06": 444.4, "methods_agree_on_the_sign": "yes"}, "rock salt": {"r²SCAN+rVV10": 782.0, "r²SCAN": 835.8, "PBEsol": 742.9, "LDA": 757.4, "HSE06": 848.9, "methods_agree_on_the_sign": "yes"}, "zinc blende": {"r²SCAN+rVV10": 35.2, "r²SCAN": 35.4, "PBEsol": 31.6, "LDA": 31.3, "HSE06": 39.8, "methods_agree_on_the_sign": "yes"}}, "lowest_of_these": {"r²SCAN+rVV10": "wurtzite", "r²SCAN": "wurtzite", "PBEsol": "wurtzite", "LDA": "wurtzite", "HSE06": "wurtzite"}, "changes": {"from": "GaN, stress-free", "the layered hexagonal (held flat) phase's energy over the wurtzite phase's, in meV per formula unit": {"r²SCAN+rVV10": -49.4, "r²SCAN": -48.1, "PBEsol": -53.0, "LDA": -56.9, "HSE06": -45.3, "methods_agree_on_the_sign": "yes"}, "the rock salt phase's energy over the wurtzite phase's, in meV per formula unit": {"r²SCAN+rVV10": -109.3, "r²SCAN": -111.3, "PBEsol": -117.6, "LDA": -123.2, "HSE06": -106.2, "methods_agree_on_the_sign": "yes"}, "the zinc blende phase's energy over the wurtzite phase's, in meV per formula unit": {"r²SCAN+rVV10": 21.5, "r²SCAN": 21.4, "PBEsol": 20.0, "LDA": 20.5, "HSE06": 20.9, "methods_agree_on_the_sign": "yes"}, "the wurtzite phase's gap, in eV": {"r²SCAN+rVV10": -0.31, "r²SCAN": -0.3, "PBEsol": -0.29, "LDA": -0.33, "HSE06": -0.26, "methods_agree_on_the_sign": "yes"}, "the wurtzite phase's last filled and first empty levels, in eV": {"HSE06": [0.13, -0.13]}}, "phases": {"wurtzite": {"search": "PET-MAD relaxed 51 starts, of which 51 kept this phase, and r²SCAN+rVV10 refined 2.", "r²SCAN+rVV10": {"a_A": 3.214, "c_A": 5.21, "c_over_a": 1.621, "mean_u": 0.3777, "least_and_most_buckling_of_a_column_A": [0.41, 0.7], "volume_per_cation_site_A3": 23.31, "by_element": {"Ga": {"coordination": 4.0, "bond_A": 1.95, "bader_charge_e": 1.66}, "Sr": {"coordination": 4.0, "bond_A": 2.358, "bader_charge_e": 1.44}, "Ti": {"coordination": 3.9, "bond_A": 1.927, "bader_charge_e": 2.04}, "N": {"coordination": 3.9, "bond_A": 1.95, "bader_charge_e": -1.67}}}, "r²SCAN": {"a_A": 3.222, "c_A": 5.221}, "PBEsol": {"a_A": 3.219, "c_A": 5.218}, "LDA": {"a_A": 3.189, "c_A": 5.172}, "gap_eV": {"r²SCAN+rVV10": 2.06, "r²SCAN": 2.06, "PBEsol": 1.6, "LDA": 1.8, "HSE06": 3.0}}, "layered hexagonal (held flat)": {"r²SCAN+rVV10": {"a_A": 3.348, "c_A": 4.698, "c_over_a": 1.403, "mean_u": 0.5, "least_and_most_buckling_of_a_column_A": [0.0, 0.0], "volume_per_cation_site_A3": 22.8, "by_element": {"Ga": {"coordination": 3.6, "bond_A": 1.95, "bader_charge_e": 1.69}, "Sr": {"coordination": 4.7, "bond_A": 2.34, "bader_charge_e": 1.4}, "Ti": {"coordination": 4.3, "bond_A": 1.988, "bader_charge_e": 2.07}, "N": {"coordination": 3.5, "bond_A": 1.953, "bader_charge_e": -1.7}}}, "r²SCAN": {"a_A": 3.348, "c_A": 4.745}, "PBEsol": {"a_A": 3.354, "c_A": 4.706}, "LDA": {"a_A": 3.325, "c_A": 4.655}, "gap_eV": {"r²SCAN+rVV10": 1.83, "r²SCAN": 1.8, "PBEsol": 1.37, "LDA": 1.62, "HSE06": 2.63}, "last_filled_and_first_empty_levels'_shifts_from_the_wurtzite_phase_eV": {"HSE06": [0.34, -0.04]}}, "rock salt": {"search": "PET-MAD relaxed 51 starts, of which 51 kept this phase, and r²SCAN+rVV10 refined 2.", "r²SCAN+rVV10": {"a_A": 4.267, "volume_per_cation_site_A3": 19.42, "by_element": {"Ga": {"coordination": 5.8, "bond_A": 2.11, "bader_charge_e": 1.73}, "Ti": {"coordination": 5.8, "bond_A": 2.094, "bader_charge_e": 2.11}, "Sr": {"coordination": 6.0, "bond_A": 2.376, "bader_charge_e": 1.42}, "N": {"coordination": 5.7, "bond_A": 2.112, "bader_charge_e": -1.73}}}, "r²SCAN": {"a_A": 4.277}, "PBEsol": {"a_A": 4.275}, "LDA": {"a_A": 4.236}, "gap_eV": {"r²SCAN+rVV10": 1.08, "r²SCAN": 1.06, "PBEsol": 0.54, "LDA": 0.57, "HSE06": 1.83}, "last_filled_and_first_empty_levels'_shifts_from_the_wurtzite_phase_eV": {"HSE06": [0.06, -1.11]}}, "zinc blende": {"search": "PET-MAD relaxed 51 starts, of which 51 kept this phase, and r²SCAN+rVV10 refined 2.", "r²SCAN+rVV10": {"a_A": 4.536, "volume_per_cation_site_A3": 23.33, "by_element": {"Ga": {"coordination": 4.0, "bond_A": 1.95, "bader_charge_e": 1.64}, "Ti": {"coordination": 3.9, "bond_A": 1.927, "bader_charge_e": 2.03}, "Sr": {"coordination": 4.0, "bond_A": 2.333, "bader_charge_e": 1.41}, "N": {"coordination": 3.9, "bond_A": 1.951, "bader_charge_e": -1.65}}}, "r²SCAN": {"a_A": 4.546}, "PBEsol": {"a_A": 4.543}, "LDA": {"a_A": 4.501}, "gap_eV": {"r²SCAN+rVV10": 1.51, "r²SCAN": 1.49, "PBEsol": 1.09, "LDA": 1.3, "HSE06": 2.4}, "last_filled_and_first_empty_levels'_shifts_from_the_wurtzite_phase_eV": {"HSE06": [0.44, -0.16]}}}, "r²SCAN+rVV10_structure_of_the_wurtzite_phase": {"cell_A": [[9.643, 0.0, 0.0], [0.0, 11.135, 0.0], [0.0, 0.0, 10.419]], "fractional_positions": {"Ga": "0.9986 0.0016 0.0015; 0.1657 0.2512 0.9980; 0.0004 0.1671 0.2500; 0.1622 0.4151 0.2486; 0.9989 0.9990 0.4994; 0.1647 0.2559 0.4991; 0.9999 0.1675 0.7489; 0.1612 0.4175 0.7481; 0.0001 0.4996 0.9984; 0.1652 0.7478 0.9999; 0.0016 0.6647 0.2517; 0.1622 0.9149 0.2473; 0.9928 0.5001 0.5034; 0.1580 0.7502 0.5009; 0.9986 0.6653 0.7493; 0.1611 0.9154 0.7596; 0.3332 0.9989 0.9984; 0.5031 0.2495 0.0072; 0.3314 0.1718 0.2448; 0.5005 0.4147 0.2501; 0.5015 0.2495 0.4943; 0.3328 0.1595 0.7572; 0.3332 0.5004 0.0085; 0.5003 0.7473 0.9969; 0.3303 0.6692 0.2495; 0.5046 0.9169 0.2465; 0.5055 0.7494 0.5004; 0.3275 0.6725 0.7467; 0.5017 0.9142 0.7578; 0.6691 0.0001 0.9999; 0.8331 0.2487 0.9983; 0.6696 0.1648 0.2507; 0.8377 0.4133 0.2506; 0.6711 0.9970 0.5002; 0.8333 0.2473 0.5006; 0.6659 0.1583 0.7467; 0.8353 0.4165 0.7503; 0.6696 0.5003 0.0046; 0.8351 0.7514 0.9978; 0.8349 0.9203 0.2523; 0.6764 0.5006 0.4991; 0.8363 0.7536 0.5003; 0.6733 0.6693 0.7487; 0.8370 0.9173 0.7501", "Sr": "0.3366 0.0071 0.5025; 0.4949 0.4136 0.7473", "Ti": "0.3253 0.5049 0.4880; 0.6684 0.6687 0.2495", "N": "0.9982 0.0023 0.1875; 0.1625 0.2520 0.1841; 0.0013 0.1669 0.4389; 0.1567 0.4226 0.4362; 0.0013 0.0022 0.6890; 0.1687 0.2504 0.6892; 0.0001 0.1671 0.9369; 0.1691 0.4186 0.9371; 0.9991 0.5003 0.1864; 0.1652 0.7472 0.1867; 0.9951 0.6624 0.4390; 0.1404 0.9029 0.4274; 0.9987 0.4989 0.6903; 0.1610 0.7532 0.6895; 0.9989 0.6656 0.9381; 0.1621 0.9143 0.9478; 0.3334 0.9996 0.1920; 0.5049 0.2484 0.1932; 0.3298 0.2045 0.4214; 0.5042 0.4236 0.4450; 0.3301 0.9918 0.7286; 0.4973 0.2135 0.6732; 0.3347 0.1696 0.9458; 0.5015 0.4183 0.9743; 0.3307 0.5008 0.1987; 0.5003 0.7456 0.1865; 0.3322 0.6725 0.4375; 0.5300 0.9011 0.4258; 0.3004 0.5176 0.6632; 0.5010 0.7475 0.6890; 0.3329 0.6649 0.9367; 0.5038 0.9138 0.9463; 0.6703 0.0004 0.1860; 0.8339 0.2495 0.1870; 0.6690 0.1642 0.4371; 0.8351 0.4117 0.4364; 0.6692 0.9921 0.6894; 0.8314 0.2491 0.6890; 0.6664 0.1661 0.9367; 0.8332 0.4159 0.9399; 0.6715 0.5035 0.1967; 0.8340 0.7507 0.1892; 0.6719 0.6653 0.4331; 0.8352 0.9177 0.4387; 0.6947 0.5141 0.6789; 0.8375 0.7539 0.6880; 0.6690 0.6661 0.9395; 0.8347 0.9167 0.9385"}}, "run_times": ["one phase's search with PET-MAD, and its r²SCAN+rVV10 relaxations in our DFT code, 6 runs (96 atoms): 112 to 231 s each on 8 vCPUs (AMD EPYC, AMD EPYC 9755, Intel Xeon).", "one route's r²SCAN+rVV10 relaxations and elastic bands in our DFT code, with starts and steps from PET-MAD (96 atoms): 574 s on 8 vCPUs (AMD EPYC 9755).", "r²SCAN+rVV10 single points in our DFT code, with a search for lower electronic states and Bader charges (96 atoms): 989 s on 8 vCPUs (AMD EPYC 9755).", "the phases, bands and saddle relaxed again in r²SCAN, in our DFT code, with steps from PET-MAD (96 atoms): 736 s on 8 vCPUs (AMD EPYC 9755).", "r²SCAN single points in our DFT code, with a search for lower electronic states (96 atoms): 585 s on 8 vCPUs (AMD EPYC 9755).", "the phases, bands and saddle relaxed again in PBEsol, in our DFT code, with steps from PET-MAD (96 atoms): 475 s on 8 vCPUs (AMD EPYC 9755).", "PBEsol single points in our DFT code, with a search for lower electronic states (96 atoms): 188 s on 8 vCPUs (AMD EPYC 9755).", "the phases, bands and saddle relaxed again in LDA, in our DFT code, with steps from PET-MAD (96 atoms): 382 s on 8 vCPUs (AMD EPYC 9755).", "LDA single points in our DFT code, with a search for lower electronic states (96 atoms): 187 s on 8 vCPUs (AMD EPYC 9755).", "HSE06 single points in our DFT code, with a search for lower electronic states (96 atoms): 62 s on one H100."]}